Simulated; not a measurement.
{"formula": "GeO", "space_group": "P2_12_12_1", "property": "Bader charges", "method": {"name": "r²SCAN, with Bader's analysis of the density", "program": "our DFT code", "known_error": "In our tests on over 100 crystals, our DFT code's and VASP's mean charges of an element differed by 0.01 e in the median, and by about 0.3 e at most, in perchlorates, where our DFT code's match a calculation with all the electrons."}, "notes": ["A Bader charge is not an oxidation state: in a salt it's usually smaller, and in an alloy it also counts how the atoms share the space.", "Our own script averages the atoms' charges, and gives any maximum of the density on a bond between two like atoms of a non-metal or metalloid to those atoms.", "The remaining notes are on the crystal's structure and ground state.", "The gap in r²SCAN is typically 20 to 30% too narrow, by our tests."], "caution": "The crystal's structure or ground state is in some doubt; see the notes after the results.", "structure": {"cell": {"a": 4.622, "b": 5.033, "c": 10.605}, "sites": [["Ge", "4a", 0.1152, 0.0017, 0.4859], ["Ge", "4a", 0.2163, 0.7164, 0.7533], ["O", "4a", 0.013, 0.5307, 0.1889], ["O", "4a", 0.2127, 0.6589, 0.9364]], "relaxed_in": "r²SCAN", "starting_structure": "a calculated one from the Alexandria database"}, "values": {"mean_charges_e": {"Ge": 1.3, "O": -1.3}, "mean_basin_volumes_Å3": {"Ge": 17.0, "O": 13.8}}, "ground_state": {"method": "r²SCAN", "program": "our DFT code", "energy_above_hull_meV_per_atom": 190, "magnetic_order": "none"}, "notes_on_the_results": {"notes": ["The remaining notes are on the crystal's structure and ground state.", "Another structure of this formula, one built by analogy with a form of PbO, in space group Pca2_1, whose strongest bonds, judged by their lengths, form layers, lies 47 meV per atom below the crystal."]}, "run_times": {"this_property": ["Our DFT code, r²SCAN single point with Bader charges (16 atoms, 168 k-points): 40 s on 4 vCPUs (AMD EPYC)."]}}